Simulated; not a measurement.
{"formula": "SrNb6O16", "space_group": "Amm2", "property": "surface energy and band edges", "of": {"face": "(0 1 3)", "terminations": ["2 O, with Nb at 0.24 Å beneath it as cut", "NbO, with SrO2 at 0.24 Å beneath it as cut"]}, "method": {"name": "r²SCAN on a slab", "program": "dft"}, "notes": ["The cut breaks 9.0 Nb–O (1.93 to 2.16 Å) and 6.0 Sr–O (2.56 to 2.73 Å) bonds per nm², for the two new faces together.", "The slab's two sides differ, so its energy and stress are their means, and any pair of numbers is in the order of the terminations.", "The slab is bare and stoichiometric. A learned potential (PET-OMat) chose its cut and starting positions, from which r²SCAN relaxed it, with its middle held.", "The remaining notes are on the crystal's structure and ground state.", "The gap in r²SCAN is typically 20 to 30% too narrow, by our tests."], "caution": "Some of these results are doubtful; see the notes after them.", "values": {"mean_surface_energy_J_per_m2": null, "ionisation_energy_eV": null, "electron_affinity_eV": null}, "structure": {"cell": {"a": 3.862, "b": 10.361, "c": 14.839}, "sites": [["Sr", "2a", 0, 0, -0.0005], ["Nb", "2b", 0.5, 0, 0.1914], ["Nb", "2b", 0.5, 0, 0.4051], ["Nb", "4e", 0.5, 0.1817, 0.8368], ["Nb", "4e", 0.5, 0.1868, 0.5837], ["O", "2a", 0, 0, 0.1747], ["O", "2a", 0, 0, 0.396], ["O", "2b", 0.5, 0, 0.5417], ["O", "2b", 0.5, 0, 0.8864], ["O", "4d", 0, 0.1716, 0.86], ["O", "4d", 0, 0.186, 0.5861], ["O", "4e", 0.5, 0.1242, 0.2879], ["O", "4e", 0.5, 0.1277, 0.0844], ["O", "4e", 0.5, 0.1483, 0.7145], ["O", "4e", 0.5, 0.1926, 0.4451]], "relaxed_in": "r²SCAN", "starting_structure": "a calculated one from the Materials Project", "slab": {"atoms": 115, "thickness_A": 22.3, "surface_cell": {"a": 3.86, "b": 17.22, "gamma": 90.0}}}, "ground_state": {"method": "r²SCAN", "program": "dft", "energy_above_hull_meV_per_atom": 19, "magnetic_order": "none"}, "notes_on_the_results": {"notes": ["More than 3.5 Å below the face, neighbouring atoms move 0.5 Å against each other as the slab relaxes, so it may no longer be a piece of this crystal. So its figures are unreliable, and none is given as a value."], "on_the_method": {"known_error": "None applies, since it gives no value."}}, "run_times": {"this_property": ["The learned potential PET-OMat, first guess at the structure, which DFT may not use (23 atoms): 14 s on 4 vCPUs (AMD EPYC).", "The learned potential PET-OMat, screening and relaxations of candidate slabs, 5 runs (at most 128 atoms): from 1.8 min (1 face) to 8.6 min (12 faces) on 16 vCPUs, summing to 21 min.", "r²SCAN single point, 24 runs: from 47 s (46 atoms, 12 k-points, cell with vacuum) to 2.2 h (138 atoms, 42 k-points, cell with vacuum) on 16 vCPUs, summing to 6.1 h.", "r²SCAN single point, 7 runs: from 11 s (23 atoms, 54 k-points) to 50 s (46 atoms, 4 k-points, cell with vacuum) on 4 vCPUs (AMD EPYC), summing to 2.8 min.", "r²SCAN relaxation in a fixed cell, 4 runs (cell with vacuum): from 2.9 min (46 atoms, 10 k-points, 6 steps) to 40 min (115 atoms, 5 k-points, 29 steps) on 16 vCPUs (AMD EPYC), summing to 57 min.", "r²SCAN single point with band energies, 2 runs (12 k-points, bands at 21 k-points, cell with vacuum): 3.8 min (69 atoms) and 15 min (115 atoms) on 16 vCPUs (AMD EPYC).", "r²SCAN single point with band energies, 2 runs (23 atoms, bands at 1 k-point): 20 s (32 k-points) and 27 s (54 k-points) on 4 vCPUs (AMD EPYC).", "HSE06 single point with band energies (23 atoms, 54 k-points, bands at 4 k-points): 98 s on 16 vCPUs (AMD EPYC).", "HSE06 single point (46 atoms, 4 k-points, cell with vacuum): 7.5 min on 16 vCPUs (AMD EPYC).", "Together these used 126 vCPU-hours.", "These runs were for 8 cuts of its faces together."]}}